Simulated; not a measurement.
{"compound": "Ti(C5H4Me)2Cl2", "formula": "C12H14Cl2Ti", "g_per_mol": 277.0, "ligands_with_charges_guessed_from_their_bond_lengths": {"C5H4Me": "Cc1cc[cH-]c1, bound by 5 C in the start", "Cl": "[Cl-], bound by 1 Cl in the start"}, "crystal": "This packing is hypothetical. The start is the measured structure of Hf(C5H4Me)2Cl2 (at 120 K, Wisniewska et al., 2007, doi:10.1107/S1600536807029868; COD 2214811), with its Hf replaced by Ti. A real crystal of the compound, if there is one, may pack or join in another way, which would probably make it less volatile. As it's used here, it's in Pnma and is made of molecules, with 4 C12H14Cl2Ti in a primitive cell.", "method": "Plane-wave PAW DFT in VASP 6.6.1, at 520 eV, without spin–orbit coupling. rev-vdW-DF2 relaxed the crystal, with its cell and in its starting symmetry unless a mode at Γ proved clearly unstable, and the free molecule. r²SCAN-D4, r²SCAN+rVV10 and, in all but the dearest crystals, PBE0-D4 are single points on those structures. The compound is taken to stay this crystal and to evaporate whole: melting, other crystal forms, the loss of a ligand and decomposition weren't calculated, so a value doesn't show that it can be sublimed. Each molecule is in a cube that keeps it over 9 Å from its images, with a dipole correction. The crystal's k-mesh is 3×2×1 for its energies, in a primitive cell of 6.4×12.1×14.9 Å, and repeats over at least 10.5 Å for its relaxation. PBE0's exact exchange is cut off at 7 Å in both phases. No larger or smaller molecule was tried in the vapour. Its vibrations weren't calculated, so it has no vapour pressure, and the crystal's stability is untested.", "known_errors": ["In a check against measurements, rev-vdW-DF2 met our marks for enthalpies and temperatures, but missed our mark for changes between like compounds. They're mostly halides, carbonyls, cyclopentadienyls and β-diketonates, with no amide or alkoxide. Some vibrations, single points and gases' shapes were redone after its first scores.", "On 69 measured crystals the enthalpy's mean error was 13% in rev-vdW-DF2, 13% in r²SCAN-D4, 19% in r²SCAN+rVV10 and 11% in PBE0-D4, with biases of +8%, +3%, +17% and +3%. Part of that is the measurements', as two of one compound differ by 13% on average, in the 39 that have several. In rev-vdW-DF2 the change between 92 like pairs was off by 14 kJ/mol (81% of its mean size), with the right sign in 40 of the 53 changes of 10 kJ/mol or more.", "On 29, the kelvins at which a measured pressure is reached were off by 8%, 12%, 8% and 12%, in that order of methods, and the pressures by a mean 1.0, 1.6, 1.0 and 1.7 powers of ten. For the 16 metal-organics, hypothetical packings included, log10 of the calculated pressure over the measured one averaged +1.2, +1.9, +0.1 and +2.4, and 9 M(acac)3's entropies of sublimation were 12 to 20% too high, which r²SCAN+rVV10's high enthalpies offset.", "Hypothetical packings were off by 24% in 25 enthalpies and 15% in 6 temperatures, in rev-vdW-DF2. The worst temperature, ZrBr4's, was off by -44%.", "A second DFT program, our DFT code, repeated 44 early crystals' static energies on the same structures. It differed by a mean 1.5% in r²SCAN+rVV10, but was always lower in rev-vdW-DF2: by 4 to 7% for compounds with carbon, and by up to 18% for halides.", "In small crystals, 680 eV (six tested) or finer grids (five) moved the static energies by 0.6% at most. Another 3 Å on the least vacuum and the mesh's least repeat (eleven) moved them by up to 0.3%, or 2% in SbI3. A larger cell for the vibrations moved six crystals' entropies by up to 1.6%, and their lowest optical modes by up to 7%, but in 39 whose first cell had forces of over 0.04 eV/Å it moved the entropy by up to 6%, and in 17 of those a low mode by 10 to 58%. ", "For a random 30 early molecules of over 35 atoms, a longer search of the gas's shapes, from another seed, gained at most 0.6 kJ/mol (0.3% of the static energy). "], "spin": {"net_unpaired_electrons": "0", "about": "The lowest that was found in r²SCAN, for the molecule in its starting shape. It's held in both phases, with the crystal's molecules parallel.", "others_in_kJ_per_mol_above_it": {"2": 188}}, "sublimation": [{"change": "Ti(C5H4Me)2Cl2, crystal → Ti(C5H4Me)2Cl2, gas", "static_energy_kJ_per_mol": {"rev-vdW-DF2": 126.0, "r²SCAN-D4": 111.8, "r²SCAN+rVV10": 130.7, "PBE0-D4": 110.5, "range": "20.2 kJ/mol, 17% of their mean size"}, "enthalpy_at_298_K_kJ_per_mol_guessed_as_2RT_less": {"rev-vdW-DF2": 121.0, "r²SCAN-D4": 106.8, "r²SCAN+rVV10": 125.7, "PBE0-D4": 105.5, "range": "20.2 kJ/mol, 18% of their mean size"}}], "parts_of_the_first_static_energy_kJ_per_mol": {"parting_the_rigid_molecules_in_rev-vdW-DF2": 129.8, "their_relaxing_in_the_gas_in_rev-vdW-DF2": -3.9, "the_D4_term_of_r²SCAN-D4": 59.2, "the_D4_term_of_PBE0-D4": 101.3}, "in_rev-vdW-DF2": {"mean_bonds_Å": {"relaxed_crystal": {"Ti–Cl": 2.37, "Ti–C": 2.396}, "gas": {"Ti–Cl": 2.334, "Ti–C": 2.408}}, "crystal": {"density_g_per_cm3": 1.591, "short_contacts_between_molecules_Å": {"C···H": 2.67, "Cl···H": 2.77, "Cl···C": 3.54, "Ti···Cl": 4.2}, "space_group": "Pnma", "hall_symbol": "-P 2ac 2n", "cell_Å_and_degrees": [12.087, 14.894, 6.425, 90.0, 90.0, 90.0], "fractional_sites": "Ti 0.0752 0.7500 0.9031; Cl 0.1272 0.7500 0.5487; Cl 0.2627 0.7500 0.0149; C 0.1851 0.5418 0.7662; C 0.9214 0.6525 0.9376; C 0.9817 0.6510 0.1287; C 0.9892 0.6133 0.7831; C 0.0854 0.6103 0.0894; C 0.0916 0.5872 0.8748; H 0.2648 0.5583 0.8396; H 0.1887 0.5620 0.6016; H 0.1743 0.4682 0.7719; H 0.8379 0.6778 0.9154; H 0.9524 0.6757 0.2780; H 0.9682 0.6066 0.6189; H 0.1513 0.6018 0.2030"}, "gas": {"Ti(C5H4Me)2Cl2": {"search": "The learned potential OrbMol-v2 relaxed 32 shaken starts, with any groups turned, and no other isomer tried. DFT relaxed the shape that it has in the crystal's start, and the potential's lowest. The second ended lower, by 0.3 kJ/mol. One ring was then turned halfway to its next atom and it was relaxed again, which gained under 0.3 kJ/mol, if anything.", "ligand_atoms_at_bonding_distance": "Ti has 10 C and 2 Cl", "dipole_D": 4.05, "structure_Å": "Ti 0.075 -0.155 -0.043; Cl -1.458 0.429 1.616; Cl 0.276 1.992 -0.937; C -2.712 0.806 -1.929; C 1.534 1.606 2.607; C -0.830 -2.223 -0.760; C 0.034 -1.758 -1.795; C 1.655 -1.701 0.824; C 2.336 -0.861 -0.106; C -1.937 -1.344 -0.699; C -0.537 -0.584 -2.336; C 1.262 -0.901 1.919; C 2.378 0.441 0.445; C -1.765 -0.317 -1.660; C 1.707 0.437 1.694; H -2.183 1.679 -2.334; H -3.229 1.111 -1.008; H -3.476 0.495 -2.662; H 2.405 1.698 3.278; H 1.446 2.540 2.033; H 0.634 1.494 3.225; H -0.690 -3.112 -0.151; H 0.959 -2.227 -2.116; H 1.480 -2.768 0.714; H 2.779 -1.166 -1.051; H -2.762 -1.412 0.005; H -0.100 0.040 -3.111; H 0.682 -1.232 2.776; H 2.808 1.317 -0.031"}}}, "run_times": ["r²SCAN single point on a molecule, to choose its spin, in VASP, 2 runs (29 atoms): 213 s each on 16 vCPUs (AMD EPYC).", "rev-vdW-DF2 relaxation of a crystal and its cell in VASP (116 atoms): 1,148 s on 16 vCPUs (AMD EPYC).", "single points on a crystal, up to r²SCAN+rVV10, in VASP (116 atoms): 494 s on 16 vCPUs (AMD EPYC).", "single points on a crystal, up to PBE0, in VASP (116 atoms): 4,734 s on 16 vCPUs (AMD EPYC).", "rev-vdW-DF2 single point on a molecule in its crystal's shape, in VASP (29 atoms): 101 s on 16 vCPUs (AMD EPYC).", "a search of a molecule's shapes, with the learned potential OrbMol-v2 (29 atoms): 96 s on 8 vCPUs (Intel Xeon).", "rev-vdW-DF2 relaxation of a molecule in VASP, 3 runs (29 atoms): 668 to 1,013 s each on 16 vCPUs (AMD EPYC).", "single points on a molecule, up to r²SCAN+rVV10, in VASP (29 atoms): 264 s on 16 vCPUs (AMD EPYC).", "single points on a molecule, up to PBE0, in VASP (29 atoms): 188 s on 16 vCPUs (AMD EPYC)."]}